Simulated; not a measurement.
{"formula": "CoSe2", "space_group": "Pnnm", "property": "surface energy and work function", "of": {"face": "(1 1 0)", "terminations": ["half a plane of Se, with Se at 0.60 Å beneath it as cut", "half a plane of Se, with Se at 0.94 Å and 2 Co at 1.57 Å beneath it as cut"]}, "method": {"name": "r²SCAN on a slab", "program": "dft", "known_error": "In our r²SCAN tests on four faces of Fe and Ni, work functions were 0.25 to 1.0 eV too low, and Fe's mean surface energy matched measurement; other magnets' are untested."}, "notes": ["Those differ slightly, which adds to the error of any difference between the runs, and can by itself fail a check.", "The slab was started in the crystal's magnetic order, and no other was tried at the face.", "The surface stress is rough: in our test on one face of a metal, it went from 0.8 to 1.9 N/m with the mesh and the thickness.", "The moments are sizes, for each element's outermost atoms, however deep those lie. Each is within a sphere whose radius is about 0.4 of its atom's shortest bond, so a change in that bond at the face changes the value by that alone.", "The cut leaves half of one plane on each side, and a face that ends in a whole plane can have very different values.", "The cut breaks 9.0 Co–Se (2.42 to 2.44 Å) and 5.4 Se–Se (2.48 Å) bonds per nm², for the two new faces together.", "The slab's two sides differ, so its energy and stress are their means, and any pair of numbers is in the order of the terminations.", "The slab is bare and stoichiometric. A learned potential (PET-OMat) chose its cut and starting positions, from which r²SCAN relaxed it, with its middle held. A reconstruction may have been missed, and no other thickness was tried.", "The remaining notes are on the crystal's structure and ground state.", "Without a U, r²SCAN can turn an insulating sulfide or selenide with moments into a metal, as r²SCAN did GaV₄S₈ in our tests, though most such metals had no gap in HSE06 either.", "r²SCAN can give a metal moments that are too large, or that the real one lacks, and can choose the wrong order."], "values": {"mean_surface_energy_J_per_m2": 0.64, "work_function_eV": [5.65, 5.27], "mean_tensile_surface_stress_averaged_over_directions_N_per_m": 2.9, "outer_atoms_move_out_from_slab_middle_A": [{"Se": -0.2}, {"Se": -0.11}], "moment_within_spheres_of_topmost_atoms_μB": [{"Co": {"least": 0.11, "greatest": 0.96}}, {"Co": {"least": 0.94, "greatest": 1.29}}], "their_moment_within_spheres_in_the_crystal_μB": [{"Co": 1.12}, {"Co": 1.12}]}, "structure": {"cell": {"a": 4.859, "b": 5.875, "c": 3.659}, "sites": [["Co", "2a", 0, 0, 0], ["Se", "4g", 0.2055, 0.3749, 0]], "relaxed_in": "r²SCAN", "starting_structure": "a calculated one from the Materials Project", "slab": {"atoms": 36, "thickness_A": 11.2, "surface_cell": {"a": 7.32, "b": 7.62, "gamma": 90.0}}}, "ground_state": {"method": "r²SCAN", "program": "dft", "energy_above_hull_meV_per_atom": 0, "magnetic_order": "ferromagnetic"}, "notes_on_the_results": {"notes": ["Another cut of this face gives 0.61 J/m², as the mean of its two sides.", "Another cut of this face gives 0.71 J/m²."]}, "run_times": {"this_property": ["The learned potential PET-OMat, first guess at the structure, which DFT may not use (6 atoms): 8 s on 4 vCPUs (AMD EPYC).", "The learned potential PET-OMat, screening and relaxations of candidate slabs, 3 runs (at most 96 atoms): from 18 s (1 face) to 2.9 min (13 faces) on 16 vCPUs, summing to 3.7 min.", "r²SCAN relaxation in a fixed cell, 6 runs (spin-polarised, cell with vacuum): from 39 s (18 atoms, 50 k-points, 5 steps) to 5.3 min (60 atoms, 20 k-points, 6 steps) on 16 vCPUs (AMD EPYC), summing to 12 min.", "r²SCAN single point, 8 runs (spin-polarised): from 21 s (6 atoms, 2,160 k-points) to 3.5 min (60 atoms, 40 k-points, cell with vacuum) on 16 vCPUs (AMD EPYC), summing to 10 min.", "r²SCAN single point (36 atoms, 64 k-points, spin-polarised, cell with vacuum): 22 min on 16 vCPUs (AMD EPYC).", "Together these used 13 vCPU-hours.", "These runs were for 5 cuts of its faces together."]}}